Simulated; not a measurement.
{"formula": "Ba2CrMoO6", "space_group": "I4/mmm", "property": "band gap and magnetic moments under pressure", "method": {"name": "r²SCAN+U (U = 1 eV on Cr and 2.7 eV on Mo), from cells of slightly less and more volume with the shape and atoms relaxed, at 0 K", "program": "dft", "known_error": "In our tests of r²SCAN on nine mostly stiff crystals without moments, the gap's dE/d ln V was on average 1.0 eV from the measured one and its dE/dP 7 meV per GPa, though a soft crystal's error per GPa can be many times that, and those tests say nothing of a magnet's slopes."}, "notes": ["The remaining notes are on the crystal's structure and ground state.", "The gap in r²SCAN+U may be too narrow, but a U on Mo or W can also open a gap in a crystal that is really a metal.", "r²SCAN+U can choose the wrong magnetic order, or give one to a crystal that really has none."], "values": {"gap_slope_with_pressure_meV_per_GPa": -7.0, "gap_slope_with_log_volume_eV": 1.18, "least_direct_gap_slope_with_log_volume_eV": 1.18, "log_moment_slope_with_log_volume": 0.39, "hydrostatic_bulk_modulus_GPa": 169}, "structure": {"cell": {"a": 5.722, "c": 7.873}, "sites": [["Ba", "4d", 0, 0.5, 0.25], ["Cr", "2a", 0, 0, 0], ["Mo", "2b", 0, 0, 0.5], ["O", "4e", 0, 0, 0.2566], ["O", "8h", 0.2494, 0.2494, 0]], "relaxed_in": "r²SCAN+U (U = 1 eV on Cr and 2.7 eV on Mo)", "starting_structure": "a calculated one from the Materials Project"}, "ground_state": {"method": "r²SCAN+U", "program": "dft", "energy_above_hull_meV_per_atom": 14, "band_gap_eV": 0.82, "magnetic_order": "antiferromagnetic"}, "notes_on_the_results": {"notes": ["With 2% less and more volume (steps of 0.02 in ln V), and the shape and atoms relaxed, in the same magnetic order, the pressure changes by +3.54 and −3.23 GPa, which is a bulk modulus of 169 GPa. Each 1% of volume changes a by 0.34% and c by 0.31%.", "The r²SCAN+U gap changes by −23 meV when squeezed and by +24 meV when stretched, so dE/d ln V is 1.18 eV and dE/dP is −7.0 meV per GPa.", "The gap stays direct, so the least direct gap has nearly the same slope.", "The integral of the spin density's size, which is 0.41 μB per atom, changes by −0.78% when squeezed and by +0.78% when stretched, so d ln m/d ln V is 0.39."]}, "run_times": {"this_property": ["r²SCAN+U relaxation in a fixed cell, 5 runs (20 atoms, 150 k-points, spin-polarised): from 12 s (1 step) to 20 s (3 steps) on 16 vCPUs (AMD EPYC), summing to 85 s.", "r²SCAN+U single point with band energies, 3 runs (20 atoms, 150 k-points, bands at 28 k-points, spin-polarised): 11 to 16 s each on 16 vCPUs (AMD EPYC), summing to 41 s.", "Together these used 34 vCPU-minutes."]}}